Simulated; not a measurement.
{"formula": "Ti10VBi5", "space_group": "I422", "property": "magnetic ground state among collinear orders", "method": {"name": "r²SCAN", "program": "dft", "known_error": "On metals of V to Ni other than oxides and halides in our tests, it told rightly whether a magnet has a net moment or is an antiferromagnet in 82 of 96, made strong magnets' net moments 14% too large on average, and gave moments to 13 of 22 that have no magnetic order. Its competing phases and elements may have used any of our builds. Put on one zero, their energies agreed within 0.13 meV per atom in nine of ten, but about one magnetic run in fifty ended in another state."}, "notes": ["The moments are spins alone, and a site's is that within a sphere whose radius is about 0.4 of its atom's shortest bond.", "A label such as Ti1 counts that element's sites, in the structure's order.", "The values with spin–orbit coupling rest on a further run, with no atom moved and the spins started along c. All the others leave it out.", "Plain r²SCAN's moments in the antiferromagnetic metals that we tested were about right where the measured ones are large, but 1 to 2 μB too high where those are about 2 μB or less. Plain r²SCAN also gives moments, small or large, to many metals that have no magnetic order."], "caution": "Some of these results are doubtful; see the notes after them.", "structure": {"cell": {"a": 10.73, "c": 5.403}, "sites": [["Ti", "4c", 0, 0.5, 0], ["Ti", "16k", 0.074, 0.2189, 0.226], ["V", "2a", 0, 0, 0], ["Bi", "2b", 0, 0, 0.5], ["Bi", "8j", 0.1644, 0.6644, 0.25]], "relaxed_in": "r²SCAN", "starting_structure": "a calculated one, made by putting other elements into a structure from the Materials Project or the Crystallography Open Database and relaxing it with the learned potential PET-OMat"}, "values": {"magnetic_order": "antiferromagnetic", "kind_of_order_is_decided_in_this_method": true, "net_moment_μB_per_formula_unit": 0.0, "site_moments_μB": {"Ti1": [0.24, -0.24, 0.0], "Ti2": [0.49, -0.49, 0.1, -0.1], "V": [1.51, -1.51]}, "with_spin_orbit": {"sizes_of_spin_moments_μB": {"Ti": {"from": 0.0, "to": 0.52}, "V": 1.53}}, "without_it_on_the_same_k_points": {"sizes_of_spin_moments_μB": {"Ti": {"from": 0.0, "to": 0.51}, "V": 1.52}}, "list_of_orders": [{"order": "the ground state's order (spins opposed in all of the V–V pairs at 5.40 Å and half at 8.04 Å)", "energy_meV_per_magnetic_atom": -71}, {"order": "spins opposed in none of the V–V pairs at 5.40 Å and all at 8.04 Å", "energy_meV_per_magnetic_atom": -12.6}, {"order": "parallel spins on V (1.2 μB on V)", "energy_meV_per_magnetic_atom": 0}, {"order": "spins opposed in none of the V–V pairs at 5.40 Å and half at 8.04 Å (1.1 μB on V)", "energy_meV_per_magnetic_atom": 18.2}]}, "ground_state": {"method": "r²SCAN", "program": "dft", "energy_above_hull_meV_per_atom": 49}, "notes_on_the_results": {"notes": ["By their coarse meshes of k-points, the list's energies can be several meV off.", "Spins are opposed in all of the V–V pairs at 5.40 Å. The spins form alternating (101) layers, 4.8 Å apart.", "This is the lowest state found from five collinear starts. The list's distances and energies, per V, are from rougher runs with fewer k-points, on the structure relaxed from parallel spins. With the two compared states relaxed and with the full k-points, this state lies 74 meV per V below the state whose large V spins are parallel. The list leaves out the state without moments, which lies at +35."]}}